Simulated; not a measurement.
{"formula": "K2AgCu3F12", "space_group": "Cm", "property": "Bader charges", "method": {"name": "r²SCAN, with Bader's analysis of the density", "program": "our DFT code", "known_error": "In our tests on over 100 crystals, our DFT code's and VASP's mean charges of an element differed by 0.01 e in the median, and by about 0.3 e at most, in perchlorates, where our DFT code's match a calculation with all the electrons."}, "notes": ["Sites are numbered by element in the order of the structure's list, and are given only where an element's atoms differ by 0.05 e or more.", "A Bader charge is not an oxidation state: in a salt it's usually smaller, and in an alloy it also counts how the atoms share the space.", "Our own script averages the atoms' charges, and gives any maximum of the density on a bond between two like atoms of a non-metal or metalloid to those atoms.", "Electrons between the atoms, as in an electride, count as an atom's unless the density has a maximum there.", "The remaining notes are on the crystal's structure and ground state.", "Without a U, r²SCAN can turn an insulating oxide or halide with moments into a metal.", "r²SCAN can give a metal moments that are too large, or that the real one lacks, and can choose the wrong order."], "values": {"mean_charges_e": {"K": 0.93, "Ag": 1.29, "Cu": 1.67, "F": -0.68}, "charges_of_unlike_sites_e": {"Cu1": 1.71, "Cu2": 1.65}, "mean_basin_volumes_Å3": {"K": 22.3, "Ag": 15.1, "Cu": 7.3, "F": 14.3}}, "structure": {"cell": {"a": 11.723, "b": 7.315, "c": 7.195, "beta": 124.19}, "sites": [["K", "2a", 0, 0, 0], ["K", "2a", 0.2115, 0, 0.7061], ["Ag", "2a", 0.6035, 0, 0.3535], ["Cu", "2a", 0.6052, 0, 0.8498], ["Cu", "4b", 0.355, 0.25, 0.3493], ["F", "2a", 0.2883, 0, 0.2986], ["F", "2a", 0.4676, 0, 0.8981], ["F", "2a", 0.7427, 0, 0.8004], ["F", "2a", 0.9225, 0, 0.4015], ["F", "4b", 0.0191, 0.3055, 0.6299], ["F", "4b", 0.1911, 0.3044, 0.0671], ["F", "4b", 0.2563, 0.2952, 0.4833], ["F", "4b", 0.4517, 0.2073, 0.2105]], "relaxed_in": "r²SCAN", "starting_structure": "a calculated one from the Alexandria database"}, "ground_state": {"method": "r²SCAN", "program": "our DFT code", "energy_above_hull_meV_per_atom": 8, "magnetic_order": "antiferromagnetic"}, "notes_on_the_results": {"notes": ["The remaining notes are on the crystal's structure and ground state.", "The crystal's relaxation began in space group R-3m with 18 atoms in the primitive cell, and didn't keep that symmetry.", "The ground state's Fermi level lies about 0.5 eV above a gap of about 0.5 eV, with 2 electrons between them for every 36 atoms."]}, "run_times": {"this_property": ["Our DFT code, r²SCAN single point with Bader charges (36 atoms, 242 k-points, spin-polarised): 5.0 min on 16 vCPUs (Intel Xeon)."]}}